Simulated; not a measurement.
{"property": "how strain changes a point defect's energies", "host": "fcc Ir", "formula": "Ir", "defect": "W on a site of Ir", "symbol": "W_Ir", "method": "Plane-wave PAW DFT, in a supercell of 108 sites with 6×6×6 k-points, Methfessel–Paxton smearing of 0.2 eV and the defect's own symmetry, at 0 K and without vibrations, dispersion or spin–orbit coupling. It started on that site and was rattled and relaxed, and no other site was searched. PBEsol relaxed the atoms to 0.005 eV/Å without strain, and to 0.01 at each strain of the series. r²SCAN and RPBE each moved the atoms again, without strain. Each method has its own lattice and elastic constants, and its cutoff's middle is 390 eV in PBEsol, 570 eV in r²SCAN and 390 eV in RPBE. Each relaxed cell was searched for lower electronic states of that symmetry. A strained one starts from the unstrained structure and magnetic order, so another form may come lower under strain. Dipoles come from the stress less the perfect supercell's, averaged over the defect's own symmetry.", "known_error": "On about 4×4×4 k-points the main method (PBEsol, or RPBE in Fe, Co and Ni) missed 63 measured volumes of solutes and vacancies in elemental metals by just over 25% of their mean size on average, with every clear sign right, which narrowly fails a mark that was set beforehand. It was worst in iron and for both vacancies that were checked, whose contractions came out about twice the measured ones. No compound was checked. The series' departures from straight lines depend on the k-mesh, and are unsure.", "definitions": "Strain and stress are positive in tension. The conventional cell's a lies along x and its b in the plane of x and y, and tensors are listed as xx, yy, zz, yz, xz and xy. The elastic dipole is minus the formation energy's slope in the strain, with the atoms' chemical potentials fixed. The relaxation volume is that energy's slope in the pressure, where 1 Å³ is 6.24 meV/GPa. It's the crystal's change of volume at a fixed number of sites. An atom's listed neighbours are only its nearest, and may leave out bonds that are over about a tenth longer. Under biaxial strain the crystal is a film on the named plane with a free face, and under uniaxial stress a bar along the named direction with free sides, both by linear elasticity.", "notes": [], "host_crystal": {"space_group": "Fm-3m", "a_b_c_Å": {"PBEsol": [3.83, 3.83, 3.83], "r²SCAN": [3.845, 3.845, 3.845], "RPBE": [3.886, 3.886, 3.886]}, "volume_per_atom_Å3": {"PBEsol": 14.05, "r²SCAN": 14.21, "RPBE": 14.67}, "bulk_modulus_GPa": {"PBEsol": 387, "r²SCAN": 378, "RPBE": 332}, "elastic_constants_in_PBEsol_GPa": {"C11": 649, "C12": 257, "C44": 286}}, "structure_in_PBEsol": {"point_group_within_0.04_Å": "m-3m", "in_words": "One W has 12 Ir at 2.69 Å, and lies on a site of Ir, which in the perfect crystal has 12 neighbours at a mean 2.71 Å.", "nearest_atoms_Å": ["W 0.00 0.00 0.00", "Ir 1.91 1.91 0.00", "Ir 1.91 0.00 1.91", "Ir 1.91 0.00 -1.91", "Ir -1.91 1.91 0.00", "Ir -1.91 -1.91 0.00", "Ir 0.00 -1.91 -1.91", "Ir -1.91 0.00 1.91", "Ir 0.00 1.91 1.91", "Ir 0.00 -1.91 1.91", "Ir 1.91 -1.91 0.00", "Ir -1.91 0.00 -1.91", "Ir 0.00 1.91 -1.91"]}, "Bader_charges_and_volumes_in_PBEsol": "W +1.25 e and 11.7 Å³", "elastic_dipole_eV": {"PBEsol": [3.2, 3.2, 3.2, 0.0, 0.0, 0.0], "r²SCAN": [3.2, 3.2, 3.2, 0.0, 0.0, 0.0], "RPBE": [2.8, 2.8, 2.8, 0.0, 0.0, 0.0]}, "relaxation_volume_Å3": {"PBEsol": 1.3, "r²SCAN": 1.4, "RPBE": 1.3}, "slopes_of_the_formation_energy": {"meV_per_%_of_biaxial_strain": {"(1 1 1)": {"PBEsol": -47, "r²SCAN": -48, "RPBE": -42}}, "meV_per_%_of_strain_under_uniaxial_stress": {"[1 0 0]": {"PBEsol": -14, "r²SCAN": -14, "RPBE": -12}}}, "agreement_of_the_methods": "Each of the defect's volumes and slopes has 3 methods. Of the 3 that aren't close to zero, they agree on every sign, and their range is a median 13% of the largest size.", "series_in_PBEsol": {"hydrostatic_pressure": {"volume_change_%": [-1.5, 0.0, 1.5], "pressure_GPa": [6.04, 0.0, -5.57], "defect": {"change_in_formation_energy_meV": [48, 0, -47], "mean_distance_from_W_to_its_12_nearest_Ir_Å": [2.682, 2.695, 2.707]}}, "biaxial_strain_on_(1 1 1)": {"strain_%": [-2.0, -1.0, 0.0, 1.0, 2.0], "stress_GPa": [-19.63, -9.21, 0.0, 8.11, 15.22], "volume_change_per_unit_strain": 1.49, "defect": {"change_in_formation_energy_meV": [103, 49, 0, -46, -89], "mean_distance_from_W_to_its_12_nearest_Ir_Å": [2.67, 2.683, 2.695, 2.707, 2.719]}}, "uniaxial_stress_along_[1 0 0]": {"strain_%": [-1.0, 0.0, 1.0], "stress_GPa": [-5.1, 0.0, 4.96], "volume_change_per_unit_strain": 0.43, "defect": {"change_in_formation_energy_meV": [13, 0, -14], "mean_distance_from_W_to_its_12_nearest_Ir_Å": [2.691, 2.695, 2.699]}}}, "run_times": ["PBEsol relaxation, in the DFT code (108 atoms): 39 s on 32 vCPUs (AMD EPYC).", "PBEsol relaxation and search for lower states of the perfect supercell, in the DFT code (108 atoms): 84 s on 32 vCPUs (AMD EPYC).", "PBEsol relaxation and search for lower states, in the DFT code (108 atoms): 309 s on 32 vCPUs (AMD EPYC).", "PBEsol relaxations and searches for lower states under strain of the perfect supercell, in the DFT code, 3 runs (108 atoms): 140 to 717 s each on 32 vCPUs (AMD EPYC).", "PBEsol relaxations and searches for lower states under strain, in the DFT code, 3 runs (108 atoms): 620 to 1,383 s each on 32 vCPUs (AMD EPYC).", "r²SCAN relaxation and search for lower states of the perfect supercell, in the DFT code (108 atoms): 157 s on 32 vCPUs (AMD EPYC).", "r²SCAN relaxation and search for lower states, in the DFT code (108 atoms): 708 s on 32 vCPUs (AMD EPYC).", "RPBE relaxation and search for lower states of the perfect supercell, in the DFT code (108 atoms): 80 s on 32 vCPUs (AMD EPYC).", "RPBE relaxation and search for lower states, in the DFT code (108 atoms): 282 s on 32 vCPUs (AMD EPYC)."]}